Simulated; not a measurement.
{"formula": "TlRuTeO6", "space_group": "P312", "property": "altermagnetism and spin splitting", "method": {"name": "r²SCAN", "program": "dft", "known_error": "Its classing of a given order agreed with a second analysis for all 137 antiferromagnets in our tests, so it is as sure as the calculated order and structure."}, "notes": ["These values belong to the calculated collinear order, which may well not be the real one, and another order would have others.", "The values leave out spin–orbit coupling.", "The remaining notes are on the crystal's structure and ground state.", "The magnetic orders were compared without spin–orbit coupling, which is strong on Ru, and can change which is lowest.", "r²SCAN can choose the wrong magnetic order, or give one to a crystal that really has none."], "caution": "The crystal's structure or ground state is in some doubt; see the notes after the results.", "structure": {"cell": {"a": 5.202, "c": 6.176}, "sites": [["Tl", "1a", 0, 0, 0], ["Ru", "1d", "1/3", "2/3", 0.5], ["Te", "1f", "2/3", "1/3", 0.5], ["O", "6l", -0.0015, 0.3789, 0.6748]], "relaxed_in": "r²SCAN", "starting_structure": "a calculated one from the Alexandria database"}, "values": {"is_altermagnet": false, "largest_spin_moment_within_a_sphere_μB": 1.5}, "ground_state": {"method": "r²SCAN", "program": "dft", "energy_above_hull_meV_per_atom": 24, "magnetic_order": "antiferromagnetic", "kind_of_order_is_decided_in_this_method": false}, "notes_on_the_results": {"notes": ["In the calculated order, spins are opposed in 2/3 of the Ru–Ru pairs at 5.20 Å and in all at 6.18 Å. The real crystal's pattern can be another.", "It isn't an altermagnet, since a translation takes one spin's atoms to the other's, which makes the two spins' bands the same at every k-point. None of the orders that were searched is one.", "The remaining notes are on the crystal's structure and ground state.", "The magnetic order is undecided, since the states that were compared may fill their orbitals differently.", "Without a U, the gap in r²SCAN of a compound with moments on an open d shell can be several times too narrow."]}}